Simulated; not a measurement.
{"formula": "ScMgHf", "space_group": "P4/nmm", "property": "plasma frequency and Fermi velocity", "method": {"name": "r²SCAN", "program": "The DFT code and BoltzTraP2 26.3.1", "known_error": "In our tests on 28 metals, its plasma frequencies missed the measured ones by 13% in the median and were mostly too high, most of all in the magnets Fe and FeSn, at 1.7 and 2.6 times the measured."}, "notes": ["BoltzTraP2 interpolated the bands from 924 irreducible k-points. The sums over the Fermi surface are at 300 K, without spin–orbit coupling. The plasma frequency is Drude's, unscreened. All electrons are taken to have one mean free path λ, which isn't calculated. Correlations that make electrons heavier are left out."], "values": {"plasma_frequency_eV": 3.17, "rms_fermi_velocity_1e5_m_per_s": 3.61, "resistivity_times_mean_free_path_1e-16_ohm_m2": 19.1, "lowest_plasma_frequency_eV": 1.8, "highest_plasma_frequency_eV": 3.67, "resistivity_times_mean_free_path_along_best_axis_1e-16_ohm_m2": 14.1, "resistivity_times_mean_free_path_along_worst_axis_1e-16_ohm_m2": 64.7}, "structure": {"origin_choice": 2, "cell": {"a": 3.207, "c": 13.391}, "sites": [["Sc", "2c", 0.25, 0.25, 0.2462], ["Mg", "2c", 0.25, 0.25, 0.5799], ["Hf", "2c", 0.25, 0.25, 0.9164]], "relaxed_in": "r²SCAN", "starting_structure": "a calculated one from the Alexandria database"}, "ground_state": {"method": "r²SCAN", "program": "dft", "energy_above_hull_meV_per_atom": 15, "magnetic_order": "none"}, "notes_on_the_results": {"notes": ["The plasma frequency is 3.67 eV in the ab plane and 1.80 along c, with a root mean square of 3.17. On their own k-mesh, these sums have 0.68 states per eV and atom at the Fermi level.", "The resistivity times λ is 14.1 × 10⁻¹⁶ Ω m² in the ab plane and 64.7 along c, with a harmonic mean of 19.1."]}, "run_times": {"this_property": ["r²SCAN single point with band energies, 2 runs (6 atoms, 288 k-points): 16 s (bands at 70 k-points) and 21 s (bands at 156 k-points) on 4 vCPUs (AMD EPYC).", "r²SCAN single point with band energies, 5 runs (6 atoms, 288 k-points): from 10 s (bands at 320 k-points) to 13 s (bands at 924 k-points) on 16 vCPUs (AMD EPYC), summing to 55 s.", "BoltzTraP2, band interpolation and Boltzmann transport, 4 runs (6 atoms, 6 bands): from 4 s (156 irreducible k-points) to 9 s (924 irreducible k-points) on 4 vCPUs (Intel Xeon), summing to 22 s.", "Together these used 19 vCPU-minutes."]}}